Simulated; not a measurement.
{"formula": "C9H4BrNS3", "space_group": "C2/c", "property": "orbital make-up of the electronic states", "method": {"name": "r²SCAN+rVV10, with Löwdin's projections of the states", "program": "our DFT code", "known_error": "In our tests on 61 crystals, our DFT code and VASP agreed within 0.05 eV on a centre and 1 point on a share nine times in ten, but another choice of orbitals often changes a share by 10 to 60% of itself, and typically moves a centre by 0.1 eV, or by 0.3 for an early metal's d and 0.7 for a metal's p."}, "notes": ["Our DFT code projects the states on free atoms' orbitals, made orthogonal by Löwdin's method, and our own script averages over energy, so counts and shares are approximate.", "A shell's centre is the mean energy of the middle 80% of its filled states, over all its element's atoms, and its marks are the means around their 10% and 90% points. Its count includes its share of the bonds, so a formally empty shell has one too.", "What a shell has below the lowest energy that is counted, as in the 2s bands of N, O and F, is left out, so its count can be short.", "Energies are from the valence-band top, and states are counted down to −12 eV. A shell may have gaps between its marks, so its centre is a mean and needn't be a level. Weight in a distant band can pull a mark far out, and the centre too.", "The shares of the highest filled and the lowest empty state are means over any states that are degenerate with them. Those within 0.3 eV can differ, since a flatter band nearby can outweigh that state.", "The rest of the states lies in shells that aren't named, such as most elements' outer s, or in no orbital, as between the atoms.", "These states are calculated without spin–orbit coupling, which would split Br 4p.", "The remaining notes are on the crystal's structure and ground state.", "In a crystal of molecules, the gap in r²SCAN+rVV10 was typically 35 to 45% narrower than by G₀W₀ in our tests."], "values": {"filled_shells": {"C 2p": {"electrons_per_atom": 2.7, "centre_eV": -5.29, "lower_mark_eV": -9.4, "upper_mark_eV": -1.3}, "H 1s": {"electrons_per_atom": 0.7, "centre_eV": -6.75, "lower_mark_eV": -9.6, "upper_mark_eV": -4.4}, "N 2p": {"electrons_per_atom": 3.5, "centre_eV": -4.29, "lower_mark_eV": -5.6, "upper_mark_eV": -2.3}, "S 3p": {"electrons_per_atom": 3.7, "centre_eV": -4.26, "lower_mark_eV": -8.7, "upper_mark_eV": -1.6}, "Br 4p": {"electrons_per_atom": 4.9, "centre_eV": -3.24, "lower_mark_eV": -6.5, "upper_mark_eV": -1.6}}, "shares_within_0.3_eV_of_the_valence_band_top_percent": {"C 2p": 83, "Br 4p": 9, "S 3p": 5, "N 2p": 1, "the rest": 3}, "shares_within_0.3_eV_of_the_conduction_band_bottom_percent": {"C 2p": 67, "S 3p": 20, "N 2p": 2, "Br 4p": 1, "the rest": 9}, "shares_of_the_highest_filled_state_percent": {"C 2p": 84, "Br 4p": 8, "S 3p": 5, "N 2p": 1, "the rest": 2}, "shares_of_the_lowest_empty_state_percent": {"C 2p": 68, "S 3p": 20, "N 2p": 1, "Br 4p": 1, "the rest": 9}}, "structure": {"cell": {"a": 18.533, "b": 4.653, "c": 25.222, "beta": 110.75}, "sites": [["C", "8f", 0.0291, 0.0497, 0.4425], ["C", "8f", 0.036, 0.1502, 0.9027], ["C", "8f", 0.0995, 0.1496, 0.4771], ["C", "8f", 0.1112, 0.1991, 0.9068], ["C", "8f", 0.1297, 0.2176, 0.1949], ["C", "8f", 0.1391, 0.3835, 0.8727], ["C", "8f", 0.15, 0.2585, 0.3031], ["C", "8f", 0.2144, 0.4322, 0.8761], ["C", "8f", 0.2206, 0.3632, 0.3371], ["H", "8f", 0.0129, 0.2595, 0.6276], ["H", "8f", 0.0247, 0.1166, 0.0538], ["H", "8f", 0.2256, 0.2105, 0.6659], ["H", "8f", 0.2366, 0.1752, 0.0933], ["N", "8f", 0.1285, 0.3619, 0.157], ["S", "8f", 0.0755, 0.4102, 0.3196], ["S", "8f", 0.1324, 0.0014, 0.2495], ["S", "8f", 0.1745, 0.0042, 0.4612], ["Br", "8f", 0.1177, 0.3888, 0.5399]], "relaxed_in": "r²SCAN+rVV10", "starting_structure": "a measured one from the Crystallography Open Database"}, "ground_state": {"method": "r²SCAN+rVV10", "program": "our DFT code", "energy_above_hull_meV_per_atom": 402, "magnetic_order": "none"}, "run_times": {"this_property": ["Our DFT code, r²SCAN+rVV10 single point with density of states (72 atoms, 6×6×6 k-mesh, 13×13×13 k-mesh for the density of states): 41 min on 16 vCPUs (Intel Xeon)."]}}